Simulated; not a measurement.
{"material": "amorphous SiO₂/largely crystalline HfO₂ with an oxide layer of 75% P and 25% In", "family": "dipole layers between amorphous silica and largely crystalline hafnia", "design": {"dopant": "P", "codopant": "In", "share": 25}, "added_cations_1e14_per_cm2": {"In": 1.81, "P": 5.44}, "method": "Learned potentials made this structure. NEP89 quenched the two films, and PET-MAD relaxed them, and then, with every mass set to 25 u, melted the middle of the stack at 5000 K, held it at 3200 K for 4.5 ps, cooled it to 1400 K in 9 ps and then to 100 K, and relaxed it. r²SCAN at 500 eV (PAW, Γ point, dipole correction) then relaxed it for up to 12 steps, towards 0.12 eV/Å. Atoms tagged 0 stayed where the potentials put them, and those tagged 2 moved as one body. The undoped stacks' and crystalline oxides' values were calculated beforehand in the DFT code, with the same PAW files. A threshold shift is the vacuum step of a blank, which is the same stack with a layer of HfO₂, less this stack's. In trials with P alone, no chain of bonds joined the silica to the hafnia in 3 of 16 cells. The shift of such a cell is that of two separate faces with the oxide between them, and not of a bonded gate stack.", "check_against_measurements": "This method missed its check: for six elements, differences between mean shifts were 0.32 V off, where 0.25 was allowed and predicting no change gives 0.44. That supports a large change's direction, and not its size. The other quantities are unchecked. No measured shift was compared for In. No measured shift was compared for P.", "limits": "There is no silicon channel, gate metal or fixed charge, and the layer was put at the interface by hand. The potentials have no explicit long-range electrostatics. PET-MAD's energies favour large dipoles more than r²SCAN's do, so it probably exaggerates differences between layers. The slab's free faces can set its gap. The melt's height is fixed by an assumed volume for each oxide, which the added thickness mostly repeats.", "note": "This is one small glass. Its step scatters from glass to glass by 0.6 to 1.2 V, depending on the layer, so only the mean of many is a prediction. A state's shares are as the DFT code divides it among the atoms, and another division would give other shares.", "zero_of_the_shifts": "The blank only adds HfO₂ to HfO₂, which should shift nothing, yet its vacuum step lies 0.26 ± 0.05 V from that of the stack with no layer, for an unknown cause. So the zero of these shifts is unsure by about that much, and those from the blank were mostly more negative than the measured ones.", "threshold_shift_of_all_cells_V": {"mean": -0.354, "standard_error": 0.098, "cells": 124, "mean_from_the_stack_with_no_layer": -0.081}, "r2SCAN": {"vacuum_step_hafnia_less_silica_eV": -2.07, "slab_gap_eV": 3.826, "highest_filled_state_shares": {"O": 0.94, "Si": 0.0, "Hf": 0.01, "P": 0.04, "In": 0.0}, "lowest_empty_state_shares": {"O": 0.44, "Si": 0.0, "Hf": 0.56, "P": 0.0, "In": 0.0}, "threshold_shift_V": 0.368, "largest_force_left_eV_per_angstrom": 0.087, "dopants": {"In": {"effective_coordination_number": 4.22, "oxygen_bond_angstrom": 2.096, "share_of_its_oxygens_on_Si": 0.6, "share_of_its_oxygens_on_Hf": 0.1}, "P": {"effective_coordination_number": 3.94, "oxygen_bond_angstrom": 1.539, "share_of_its_oxygens_on_Si": 0.21, "share_of_its_oxygens_on_Hf": 0.58}}, "Si_O_Si_bridges": 42, "oxygens_on_one_Si": 12, "O_O_bonds": 0}, "structure_from_the_learned_potentials": {"cell_angstrom": [10.5, 10.5, 30.0], "elements": "O O O O O Si Si Si Si O Si Si O O O O O O O O Si Si O O Si Si O O O O Si O O Si Si O O Si O O Si Si Si Si O Si O O O O O O Si Si O O O Si O O O O O Si O O O O O Si O O Hf O Hf Hf Hf Hf O O O O O O O O O O O Hf O O O O O O O O O O O O O O Hf Hf Hf O O O O O Hf Hf Hf O O O O O Hf Hf Hf Hf Hf Hf O Hf O Hf Hf O O O O O Hf Hf O O Hf O O O O P P O O O In O P O O In O O P P O O O O O P O O O O", "tags": "01101001111001001110010101100011110000111111101110000111000000000011100122111121112121122122212112121221121221212121121212212222112211112122211211111111111111111111111111", "positions_angstrom": [[1.5, 6.109, 8.655], [0.853, 4.888, 11.686], [0.705, 10.278, 11.715], [9.453, 1.032, 5.328], [6.278, 5.117, 12.906], [4.208, 8.184, 6.333], [9.647, 2.476, 6.123], [6.93, 6.267, 11.885], [0.69, 10.351, 10.07], [4.106, 9.328, 10.892], [7.824, 4.229, 9.596], [3.072, 6.487, 8.522], [7.533, 4.379, 8.024], [8.9, 5.172, 12.323], [8.498, 3.562, 5.71], [2.8, 2.696, 7.647], [1.888, 0.988, 9.766], [0.878, 2.311, 12.403], [5.731, 7.276, 11.468], [9.347, 2.106, 7.686], [7.524, 4.675, 6.438], [9.917, 5.274, 11.06], [7.769, 8.031, 7.767], [7.807, 2.191, 12.57], [6.704, 9.218, 7.797], [0.359, 7.28, 8.995], [7.834, 7.364, 12.741], [3.265, 4.152, 5.563], [8.193, 6.123, 6.054], [9.105, 8.671, 5.527], [1.722, 3.675, 12.241], [9.883, 0.619, 13.912], [9.668, 0.435, 9.73], [9.613, 10.166, 15.198], [9.963, 10.041, 5.84], [0.976, 9.902, 5.32], [5.645, 8.907, 6.612], [2.952, 1.328, 8.512], [6.24, 0.533, 10.878], [2.662, 8.824, 15.064], [9.028, 7.475, 13.825], [4.202, 7.69, 11.218], [0.686, 0.808, 12.95], [6.757, 2.014, 11.361], [10.031, 6.709, 10.282], [2.338, 2.895, 6.091], [0.622, 9.998, 15.873], [3.637, 6.792, 9.993], [7.19, 5.493, 10.433], [3.351, 7.867, 7.686], [0.69, 3.065, 5.958], [9.98, 10.101, 7.462], [4.397, 5.188, 6.201], [5.126, 10.259, 9.985], [5.904, 9.11, 9.171], [5.367, 2.712, 11.761], [5.934, 4.643, 5.998], [2.359, 10.478, 5.935], [3.961, 5.355, 7.769], [3.424, 9.337, 5.513], [2.252, 0.192, 7.567], [2.692, 1.472, 5.34], [4.458, 0.77, 8.776], [8.807, 7.499, 6.66], [10.143, 7.243, 7.523], [4.354, 6.725, 5.586], [0.846, 8.8, 9.482], [9.427, 4.234, 9.914], [7.267, 2.769, 10.006], [9.003, 0.622, 8.243], [7.481, 0.161, 7.814], [3.398, 7.184, 12.523], [3.929, 4.97, 24.251], [5.079, 3.219, 24.676], [2.524, 8.728, 20.535], [9.404, 3.676, 18.582], [4.554, 4.015, 12.831], [3.714, 5.051, 17.429], [10.329, 3.229, 24.68], [1.445, 8.563, 18.887], [7.606, 4.453, 19.254], [1.572, 6.828, 20.968], [2.637, 3.227, 24.627], [9.381, 2.185, 20.327], [5.4, 4.971, 22.862], [6.24, 3.042, 21.087], [6.592, 6.704, 21.024], [5.398, 8.472, 22.86], [10.326, 10.228, 24.675], [4.099, 1.398, 20.843], [7.884, 10.226, 24.625], [7.926, 8.476, 22.668], [5.4, 1.474, 22.857], [4.027, 10.065, 20.999], [2.634, 10.224, 24.622], [6.952, 10.232, 21.088], [1.669, 3.143, 20.956], [2.678, 1.479, 22.667], [4.074, 7.575, 19.82], [2.676, 8.478, 22.663], [5.535, 1.315, 19.407], [5.076, 10.223, 24.672], [5.074, 6.721, 24.675], [6.347, 0.405, 16.993], [7.542, 8.397, 20.368], [1.264, 10.229, 23.149], [2.085, 5.031, 20.267], [7.927, 4.975, 22.67], [10.325, 6.725, 24.676], [7.382, 6.475, 16.942], [7.882, 6.729, 24.626], [8.88, 6.182, 14.903], [6.518, 3.223, 23.15], [4.423, 0.881, 17.735], [1.268, 3.229, 23.152], [1.262, 10.342, 20.981], [2.111, 5.776, 18.389], [7.929, 1.478, 22.669], [2.939, 0.519, 16.274], [7.886, 3.226, 24.627], [7.502, 1.489, 20.311], [3.927, 8.472, 24.248], [9.177, 8.476, 24.253], [6.114, 4.898, 20.286], [6.514, 6.723, 23.151], [9.18, 4.975, 24.254], [2.633, 6.728, 24.618], [3.932, 1.472, 24.251], [0.098, 5.007, 19.605], [0.252, 7.052, 18.802], [6.515, 10.224, 23.15], [0.149, 8.478, 22.863], [4.967, 4.931, 15.744], [0.39, 2.359, 18.26], [1.638, 5.937, 15.218], [4.207, 4.617, 19.434], [9.181, 1.478, 24.254], [0.828, 1.6, 19.979], [0.15, 1.482, 22.864], [2.678, 4.973, 22.665], [1.263, 6.727, 23.147], [4.967, 2.852, 16.979], [6.278, 8.175, 18.808], [0.148, 4.977, 22.861], [4.525, 6.915, 17.483], [1.523, 4.406, 15.107], [2.092, 10.193, 15.334], [1.953, 0.472, 13.974], [8.848, 8.826, 14.769], [9.273, 7.76, 19.884], [1.871, 7.387, 13.769], [7.059, 3.446, 15.501], [5.531, 3.496, 15.661], [4.879, 2.824, 14.435], [4.225, 9.376, 18.088], [8.159, 3.871, 13.733], [2.363, 3.895, 16.292], [9.854, 7.198, 17.018], [8.75, 6.199, 16.512], [7.747, 0.637, 17.541], [10.478, 7.584, 13.177], [3.104, 3.684, 11.466], [7.913, 2.08, 18.084], [2.954, 1.421, 19.188], [8.071, 10.332, 18.822], [4.789, 8.011, 18.522], [8.763, 0.401, 16.389], [9.322, 4.813, 16.952], [0.194, 3.789, 14.815], [2.406, 4.081, 13.75]]}, "structure_after_r2SCAN": {"cell_angstrom": [10.5, 10.5, 30.0], "elements": "O O O O O Si Si Si Si O Si Si O O O O O O O O Si Si O O Si Si O O O O Si O O Si Si O O Si O O Si Si Si Si O Si O O O O O O Si Si O O O Si O O O O O Si O O O O O Si O O Hf O Hf Hf Hf Hf O O O O O O O O O O O Hf O O O O O O O O O O O O O O Hf Hf Hf O O O O O Hf Hf Hf O O O O O Hf Hf Hf Hf Hf Hf O Hf O Hf Hf O O O O O Hf Hf O O Hf O O O O P P O O O In O P O O In O O P P O O O O O P O O O O", "tags": "01101001111001001110010101100011110000111111101110000111000000000011100122111121112121122122212112121221121221212121121212212222112211112122211211111111111111111111111111", "positions_angstrom": [[1.5, 6.109, 8.655], [0.787, 5.055, 11.669], [0.691, 10.273, 11.644], [9.453, 1.032, 5.328], [6.179, 5.23, 12.816], [4.208, 8.184, 6.333], [9.647, 2.476, 6.123], [6.852, 6.313, 11.751], [0.702, 10.35, 10.004], [4.046, 9.363, 10.853], [7.831, 4.222, 9.578], [3.072, 6.487, 8.522], [7.533, 4.379, 8.024], [8.8, 5.279, 12.231], [8.498, 3.562, 5.71], [2.8, 2.696, 7.647], [1.884, 1.005, 9.752], [0.659, 2.412, 12.124], [5.666, 7.317, 11.315], [9.347, 2.106, 7.686], [7.524, 4.675, 6.438], [9.852, 5.392, 11.01], [7.769, 8.031, 7.767], [7.624, 2.325, 12.623], [6.704, 9.218, 7.797], [0.377, 7.303, 8.966], [7.75, 7.494, 12.482], [3.265, 4.152, 5.563], [8.193, 6.123, 6.054], [9.105, 8.671, 5.527], [1.586, 3.737, 12.075], [9.656, 0.725, 13.622], [9.671, 0.432, 9.719], [9.346, 10.311, 14.917], [9.963, 10.041, 5.84], [0.976, 9.902, 5.32], [5.645, 8.907, 6.612], [2.952, 1.328, 8.512], [6.137, 0.608, 10.949], [2.398, 9.016, 14.839], [8.855, 7.596, 13.634], [4.142, 7.738, 11.179], [0.503, 0.929, 12.735], [6.678, 2.11, 11.339], [9.979, 6.814, 10.233], [2.338, 2.895, 6.091], [0.328, 10.156, 15.642], [3.552, 6.796, 10.011], [7.118, 5.484, 10.341], [3.351, 7.867, 7.686], [0.69, 3.065, 5.958], [9.98, 10.101, 7.462], [4.397, 5.188, 6.201], [5.109, 10.289, 9.992], [5.93, 9.158, 9.194], [5.312, 2.946, 11.515], [5.934, 4.643, 5.998], [2.359, 10.478, 5.935], [3.961, 5.355, 7.769], [3.424, 9.337, 5.513], [2.252, 0.192, 7.567], [2.692, 1.472, 5.34], [4.458, 0.77, 8.776], [8.807, 7.499, 6.66], [10.143, 7.243, 7.523], [4.354, 6.725, 5.586], [0.901, 8.812, 9.428], [9.431, 4.312, 9.88], [7.361, 2.734, 9.995], [9.003, 0.622, 8.243], [7.481, 0.161, 7.814], [3.388, 7.221, 12.52], [3.569, 5.011, 23.879], [4.719, 3.26, 24.304], [2.216, 8.785, 20.172], [9.081, 3.728, 18.273], [4.448, 4.136, 12.672], [3.363, 5.135, 17.068], [9.969, 3.269, 24.308], [1.136, 8.653, 18.531], [7.289, 4.537, 18.918], [1.238, 6.882, 20.59], [2.277, 3.267, 24.254], [9.063, 2.264, 19.993], [5.04, 5.011, 22.49], [5.927, 3.103, 20.727], [6.251, 6.757, 20.661], [5.039, 8.513, 22.487], [9.966, 10.268, 24.303], [3.739, 1.463, 20.515], [7.524, 10.267, 24.253], [7.566, 8.516, 22.296], [5.04, 1.514, 22.485], [3.686, 10.13, 20.673], [2.275, 10.264, 24.25], [6.633, 10.27, 20.72], [1.326, 3.181, 20.588], [2.319, 1.519, 22.295], [3.757, 7.641, 19.445], [2.317, 8.518, 22.291], [5.203, 1.365, 19.117], [4.716, 10.263, 24.3], [4.714, 6.761, 24.302], [6.029, 0.514, 16.642], [7.211, 8.44, 20.006], [0.905, 10.269, 22.777], [1.77, 5.067, 19.915], [7.568, 5.015, 22.298], [9.965, 6.766, 24.304], [7.086, 6.58, 16.728], [7.523, 6.77, 24.253], [8.566, 6.294, 14.676], [6.158, 3.263, 22.778], [4.137, 0.981, 17.422], [0.908, 3.27, 22.779], [0.913, 10.375, 20.625], [1.796, 5.868, 18.059], [7.569, 1.519, 22.297], [2.608, 0.687, 16.096], [7.526, 3.267, 24.255], [7.18, 1.534, 19.974], [3.567, 8.512, 23.876], [8.818, 8.516, 23.881], [5.788, 4.95, 19.927], [6.154, 6.763, 22.779], [8.821, 5.016, 23.882], [2.273, 6.768, 24.246], [3.572, 1.513, 23.879], [-0.204, 5.048, 19.252], [-0.034, 7.124, 18.513], [6.156, 10.264, 22.778], [-0.211, 8.518, 22.491], [4.576, 4.963, 15.317], [0.01, 2.366, 17.883], [1.555, 5.954, 15.048], [3.866, 4.678, 19.084], [8.821, 1.518, 23.882], [0.503, 1.623, 19.589], [-0.209, 1.522, 22.491], [2.318, 5.013, 22.293], [0.903, 6.767, 22.775], [4.665, 3.004, 16.736], [5.949, 8.273, 18.448], [-0.211, 5.017, 22.489], [4.209, 7.0, 17.107], [1.278, 4.435, 14.891], [1.8, 10.364, 15.127], [1.72, 0.733, 13.834], [8.604, 8.946, 14.55], [8.962, 7.826, 19.575], [1.754, 7.458, 13.61], [6.799, 3.638, 15.377], [5.279, 3.577, 15.404], [4.76, 2.796, 14.183], [3.904, 9.465, 17.735], [8.115, 4.015, 13.707], [1.982, 3.854, 16.124], [9.565, 7.27, 16.742], [8.442, 6.291, 16.272], [7.426, 0.746, 17.197], [10.35, 7.673, 13.111], [2.978, 3.752, 11.333], [7.552, 2.173, 17.785], [2.619, 1.493, 18.866], [7.766, 10.406, 18.447], [4.467, 8.095, 18.146], [8.443, 0.59, 16.037], [8.995, 4.884, 16.652], [-0.104, 3.964, 14.539], [2.2, 4.017, 13.627]]}, "run_times": ["melt and quench of 2 cells with the learned potential PET-MAD, 64 runs (170 atoms): 2,141 to 4,055 s each on 4 vCPUs (AMD EPYC, Intel Xeon).", "r²SCAN relaxation, 128 runs (170 atoms): 120 to 1,456 s each on 16 vCPUs (AMD EPYC, Intel Xeon).", "HSE06 single point, 4 runs (170 atoms): 403 to 1,291 s each on 16 vCPUs (AMD EPYC, Intel Xeon)."]}